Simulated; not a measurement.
{"formula": "GeSe2", "space_group": "Fdd2", "property": "point defect", "of": {"defect": "N on Se's site", "site": ["Se", "16b", 0.0579, 0.1288, 0.6748]}, "method": {"name": "r²SCAN+rVV10 supercell at one k-point, searched from several starting structures in PBEsol, corrected for its size, and set against HSE06's band edges", "program": "VASP 6.6.1, with our DFT code for the band edges and the permittivity, and pydefect 0.10.1 for the correction", "known_error": "Twenty-four acceptors' levels were 0.26 eV from measured ones on average, and mostly too deep; formation energies were 0.5 eV off for Schottky and Frenkel pairs, nearly all in halides, and a like calculation of neutral oxygen vacancies was 0.8 eV off."}, "notes": ["Only the nearest neighbours are listed, so longer bonds may be left out.", "The remaining notes are on the crystal's structure and ground state.", "The gap in r²SCAN+rVV10 is typically 20 to 30% too narrow, by our tests."], "caution": "Some of these results are doubtful; see the notes after them.", "structure": {"cell": {"a": 12.382, "b": 23.671, "c": 7.163}, "sites": [["Ge", "8a", 0, 0, 0], ["Ge", "16b", 0.1235, 0.1383, -0.0163], ["Se", "16b", 0.0484, 0.0746, 0.2051], ["Se", "16b", 0.0579, 0.1288, 0.6748], ["Se", "16b", 0.0866, 0.2306, 0.0891]], "relaxed_in": "r²SCAN+rVV10", "starting_structure": "a calculated one from the Materials Project"}, "values": {"stable_charges": null, "transition_levels": null, "formation_energy_with_fermi_level_at_valence_band_top_eV": null, "formation_energy_with_fermi_level_in_mid_gap_eV": null}, "ground_state": {"method": "r²SCAN+rVV10", "program": "our DFT code", "energy_above_hull_meV_per_atom": 11, "magnetic_order": "none"}, "notes_on_the_results": {"notes": ["Charges from +1 to −1 were calculated, in a supercell of 54 atoms whose images lie 12.4 Å apart. There, at one mean-value k-point, away from Γ, VASP relaxed ten defect structures with PBEsol, and then, with r²SCAN+rVV10, the best at each charge that the defect held. A relaxation stops, often at its first step in the second functional, once it is predicted to gain under 4 meV more in the first or 8 meV in the second, and that gain is counted. One that runs out of steps may have up to 50 meV left. The size correction (after Kumagai and Oba) uses a static permittivity of 6.5 to 9.6 by axis. Of three sites it is on the one that is lowest at a charge of −1, by 0.07 and 0.08 eV in PBEsol. Its other charges were started only there, and on another site its levels may differ.", "The band edges are HSE06's, by our DFT code, 2.5 eV apart. Aligned by the mean electrostatic potential, HSE06's valence-band top lies 0.34 eV below r²SCAN+rVV10's, and its conduction-band bottom 0.31 eV above r²SCAN+rVV10's, whose gap is 1.83 eV with the supercell's settings. Unless it is said below, a deep level stays put while those edges move, so its depth changes by that edge's shift.", "The defect's levels aren't settled, since at a charge of +1 the whole cell rearranged. Started from the same rearrangement, the perfect supercell gains nothing that matters in PBEsol, so the rearrangement is the defect's own, and reaches too far for this cell.", "The study goes on without counting those runs of the defect, so none of the numbers below is settled. As the Fermi level rises through the gap, the defect's charge goes from 0 to −1. (0/−1) lies 0.87 eV above the valence-band top and 1.61 eV below the conduction-band bottom. A missing state could only deepen the acceptor level.", "At a charge of −1, it has 2 Ge at 1.79 Å, where Se had 2 Ge at 2.36 Å, and lies 0.6 Å off the site. At a charge of 0, with one unpaired electron and 71% of the atoms' spin on one N, it has 2 Ge at 1.86 Å, where Se had 2 Ge at 2.36 Å, and lies 0.7 Å off the site.", "Formation energy, not settled: 2.59 eV with the Fermi level in mid-gap (2.96 eV at the valence-band top and 1.34 eV at the conduction-band bottom), under the conditions of growth that favour the defect most, with chemical potentials, counted from the elements at 0 K, of −1.03 eV for N and −0.39 eV for Se, in equilibrium with N₂ gas at 1000 K and 1 bar and solid GeSe from Alexandria.", "At a charge of 0 the defect can capture an electron from the conduction-band bottom, which frees 1.61 eV. Its luminescence isn't settled, since its levels aren't, so these numbers are only for information. The atoms then move, by 4.5 amu^½ Å in mass-weighted distance, and give 0.48 eV to phonons, so the emission peaks at 1.14 eV. Of that relaxation, 0.08 eV is the correction for the cell's size, mostly for the ions' polarisation beyond it. The motion and its forces are only those within the cell. By the forces that set off that motion, the phonons' mean energy is 35 meV, and so the Huang–Rhys factor is 14. That makes the band 0.30 eV wide at half its height in the cold, and 0.40 eV at 300 K. The two states' parabolas cross 0.68 eV up, which is the classical barrier to capture without light. Any error in HSE06's gap passes into these energies.", "At a charge of +1 at least one starting structure didn't settle, or rearranged the whole cell, and is left out.", "These further numbers aren't settled. Another state at a charge of +1 isn't counted, since the whole cell rearranged. If it is counted, then by r²SCAN+rVV10's own states, at +1, 0 and −1, the uncounted state at a charge of +1 misses being stable by 0.51 eV.", "The remaining notes are on the crystal's structure and ground state.", "The crystal lies 11 meV per atom above another structure of this formula, one from the Materials Project in space group I-42d."]}, "run_times": {"this_property": ["Our DFT code, r²SCAN single point, 2 runs (18 atoms): 23 s (21 k-points) and 60 s (81 k-points) on 4 vCPUs (Intel Xeon 6975P-C).", "Our DFT code, r²SCAN single point with band energies, 5 runs (18 atoms): from 23 s (21 k-points, bands at 10 k-points) to 1.7 min (63 k-points, bands at 4 k-points) on 4 vCPUs, summing to 4.9 min.", "Our DFT code, HSE06 single point with band energies (18 atoms, 21 k-points, bands at 3 k-points): 3.7 min on 16 vCPUs (AMD EPYC).", "Our DFT code, r²SCAN DFPT Γ-point phonons, permittivity and Born charges with their ground state (18 atoms, 32 k-points, further k-points of its own for the field's response): 9.2 min on 4 vCPUs (AMD EPYC).", "pydefect, finite-size charge corrections, 12 runs: 1 to 3 s each on 4 vCPUs, summing to 24 s.", "Its runs, timed or not, include those on the perfect crystal, and any on an element, but not those behind its hull of competing phases."]}}